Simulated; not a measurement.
{"material": "amorphous Si₅₇Sr₃₅Al₈ oxynitride with 36% N", "family": "silicate glasses and oxynitrides", "design": {"base": "Si", "second": "Sr", "second_percent": 35, "third": "Al", "third_percent": 8, "fourth": null, "fourth_percent": 0, "nitrogen": 36}, "nominal_atomic_percent": {"Al": 3.38, "N": 20.77, "O": 36.93, "Si": 24.11, "Sr": 14.8}, "method": "One cell of this glass, which learned potentials quenched from the melt and DFT then relaxed. One cell's values scatter about the glass's. Springs kept the hot anions from pairing. So fast a quench leaves more disorder than a real glass has, and the composition may really crystallise or unmix. VASP then calculated the cells in r²SCAN+rVV10 at one k-point, without spin. A cell counts as relaxed if no force is over 0.15 eV/Å. A learned potential proposes how the ions follow a strain or a field, and directions in which it slides are pinned. That can leave one cell's modulus a fifth too high. The moduli are Voigt's averages, an upper bound. Neighbours are counted within 1.32 times the cation's usual distance to its three nearest anions, and their means are over the cations. The mean bond length averages each kind of bond's median. The formation energy is from the elements' crystals and molecules, whose runs had their own cutoff and k-meshes, with no correction. The electrons' responses are plain r²SCAN's. The spectrum is of independent electrons on a finer mesh, with the empty bands raised by HSE06's shift. Tauc's line is fitted where α is 30,000 to 200,000 per cm, and no gap is given where it ends well below the cells' lowest transitions. The index is at 633 nm, from ε∞ in a finite field, with that spectrum's dispersion.", "check_against_measurements": {"summary": "Against measurements on dense films and bulk glasses of oxides and oxynitrides, this method's mean error, and its root-mean-square error in a change, were: density 1% low and 5% (45 cases); Young's modulus 18% low and 21% (29 cases); index 1% high and 3% (34 cases); dielectric constant κ 3% low and 37% (76 cases); Tauc gap 13% low and 23% (31 cases, and 1 with no value). Over amorphous materials of all sorts, they were 1% high and 2% for 50 bond lengths, and 1% high and 13% for 53 coordination numbers. No formation energy or thermal conductivity was compared.", "properties": {"density": {"bar": "met", "least_change_taken_as_resolved": "12%"}, "Young's modulus": {"bar": "missed, with an error in a change of 21% (23% among films), against a bar of 11% and 64% for predicting no change", "least_change_taken_as_resolved": "26%"}, "refractive index": {"bar": "missed, with an error in a change of 4.1% among films, against a bar of 3.5% and 19% for predicting no change", "least_change_taken_as_resolved": "7%"}, "dielectric constant κ": {"bar": "missed, with an error in a change of 37% (45% among films), against a bar of 15% and 90% for predicting no change", "least_change_taken_as_resolved": "45%"}, "Tauc gap": {"bar": "missed, with an error in a change of 23%, against a bar of 9% and 39% for predicting no change", "least_change_taken_as_resolved": "26%"}, "mean bond length": {"bar": "missed, with an error in a change of 2.7% among films, against a bar of 2% and 22% for predicting no change", "least_change_taken_as_resolved": "4%"}, "mean coordination number": {"bar": "missed, with an error in a change of 13% (15% among films), against a bar of 10% and 69% for predicting no change", "least_change_taken_as_resolved": "17%"}}}, "atoms_in_the_cell": {"Al": 3, "N": 21, "O": 38, "Si": 25, "Sr": 15}, "density_g_per_cm3": 3.486, "youngs_modulus_gpa": 94.842, "mean_coordination": 4.93, "mean_bond_length_angstrom": 2.121, "formation_energy_ev_per_atom": -2.446, "bulk_modulus_gpa": 77.793, "shear_modulus_gpa": 36.568, "failures": [], "structure_from_the_learned_potential": {"cubic_cell_side_angstrom": 11.278, "positions_angstrom": {"Al": [[4.172, 0.744, 6.193], [8.288, 6.831, 2.365], [6.875, 2.985, 2.713]], "N": [[8.337, 10.507, 5.838], [0.26, 3.96, 7.674], [2.689, 0.487, 5.003], [1.504, 10.659, 8.881], [6.812, 7.521, 1.541], [7.255, 5.644, 10.655], [6.889, 1.092, 2.649], [0.318, 4.625, 10.135], [10.535, 8.925, 7.168], [7.421, 8.062, 9.979], [1.417, 1.499, 7.129], [6.777, 9.666, 3.443], [10.912, 8.56, 9.719], [10.382, 0.079, 8.512], [0.89, 6.71, 8.04], [11.003, 11.235, 5.31], [2.738, 5.443, 4.075], [9.298, 2.936, 9.26], [5.451, 2.752, 3.986], [3.152, 8.495, 8.303], [5.601, 0.123, 5.134]], "O": [[9.569, 8.002, 2.016], [2.497, 9.852, 3.086], [9.794, 1.13, 0.214], [1.196, 7.644, 2.127], [7.358, 6.987, 3.893], [0.754, 2.528, 5.05], [4.741, 2.332, 6.681], [4.736, 7.894, 3.196], [4.976, 4.758, 5.736], [0.021, 9.997, 2.164], [1.564, 1.032, 2.552], [6.802, 6.255, 7.985], [1.776, 8.206, 5.893], [9.356, 6.53, 8.529], [9.092, 5.407, 1.839], [10.93, 3.695, 2.527], [8.449, 3.377, 3.375], [6.743, 10.484, 0.772], [5.562, 3.494, 10.342], [7.114, 3.371, 6.229], [0.651, 2.062, 9.535], [2.309, 2.928, 0.253], [4.222, 0.507, 2.741], [3.993, 10.872, 7.469], [6.094, 8.849, 5.909], [7.822, 2.887, 0.248], [4.87, 7.323, 11.048], [2.564, 3.982, 6.416], [2.198, 5.535, 0.585], [3.358, 6.343, 6.786], [8.958, 10.574, 2.335], [7.698, 0.874, 9.787], [2.596, 4.826, 9.305], [2.096, 9.626, 0.575], [9.857, 5.435, 4.344], [4.103, 10.443, 10.003], [10.07, 8.938, 4.371], [6.207, 4.202, 1.567]], "Si": [[10.622, 7.602, 8.319], [1.94, 4.31, 10.846], [5.534, 1.058, 3.706], [0.636, 0.819, 8.455], [10.87, 3.317, 9.206], [9.638, 4.464, 3.076], [2.272, 7.534, 7.243], [6.832, 10.111, 5.196], [1.075, 5.136, 8.614], [3.151, 10.166, 8.688], [3.357, 5.182, 5.553], [8.763, 1.934, 10.511], [1.222, 3.098, 6.558], [7.308, 10.781, 2.25], [9.953, 9.962, 5.767], [9.942, 9.348, 2.809], [7.8, 6.566, 9.227], [1.447, 9.199, 1.972], [6.517, 7.209, 11.187], [11.167, 9.856, 8.584], [1.078, 0.851, 5.561], [6.332, 8.043, 3.118], [2.69, 0.218, 3.337], [6.739, 4.109, 11.264], [5.636, 3.221, 5.617]], "Sr": [[2.422, 7.638, 10.466], [10.125, 1.398, 3.149], [10.891, 6.422, 0.541], [3.812, 9.087, 5.114], [1.947, 3.436, 2.826], [5.726, 8.644, 8.216], [4.919, 4.6, 8.33], [7.916, 5.651, 5.885], [5.568, 1.11, 10.779], [0.595, 6.833, 4.372], [8.383, 1.365, 7.38], [1.018, 0.689, 0.203], [8.823, 10.093, 10.66], [4.534, 9.517, 1.079], [4.258, 5.808, 2.093]]}}, "structure_relaxed_by_dft": {"cubic_cell_side_angstrom": 11.263, "positions_angstrom": {"Al": [[4.162, 0.755, 6.185], [8.27, 6.809, 2.375], [6.886, 2.971, 2.706]], "N": [[8.325, 10.502, 5.85], [0.235, 3.961, 7.654], [2.682, 0.504, 4.992], [1.489, 10.649, 8.877], [6.801, 7.517, 1.548], [7.256, 5.636, 10.658], [6.882, 1.082, 2.645], [0.329, 4.618, 10.116], [10.516, 8.918, 7.159], [7.423, 8.048, 9.973], [1.383, 1.505, 7.112], [6.779, 9.652, 3.452], [10.901, 8.535, 9.705], [10.353, 0.076, 8.514], [0.886, 6.702, 8.019], [10.978, 11.225, 5.28], [2.735, 5.446, 4.062], [9.27, 2.949, 9.267], [5.46, 2.751, 3.984], [3.14, 8.487, 8.288], [5.588, 0.12, 5.131]], "O": [[9.562, 7.972, 2.017], [2.5, 9.838, 3.085], [9.802, 1.146, 0.243], [1.209, 7.63, 2.105], [7.331, 6.964, 3.898], [0.75, 2.537, 5.026], [4.742, 2.337, 6.678], [4.718, 7.9, 3.19], [4.971, 4.76, 5.731], [0.021, 9.984, 2.176], [1.556, 1.026, 2.541], [6.778, 6.243, 7.99], [1.764, 8.193, 5.871], [9.341, 6.508, 8.505], [9.049, 5.381, 1.823], [10.948, 3.731, 2.489], [8.477, 3.33, 3.361], [6.731, 10.456, 0.769], [5.569, 3.484, 10.331], [7.117, 3.385, 6.232], [0.639, 2.064, 9.519], [2.321, 2.911, 0.238], [4.218, 0.511, 2.73], [3.961, 10.873, 7.457], [6.087, 8.832, 5.916], [7.818, 2.88, 0.281], [4.865, 7.315, 11.026], [2.554, 3.985, 6.413], [2.196, 5.524, 0.585], [3.354, 6.339, 6.783], [8.947, 10.548, 2.312], [7.7, 0.87, 9.801], [2.604, 4.822, 9.284], [2.098, 9.634, 0.574], [9.836, 5.438, 4.322], [4.097, 10.417, 9.99], [10.039, 8.918, 4.373], [6.2, 4.206, 1.581]], "Si": [[10.605, 7.588, 8.297], [1.942, 4.3, 10.824], [5.534, 1.058, 3.705], [0.618, 0.817, 8.44], [10.845, 3.321, 9.196], [9.63, 4.453, 3.058], [2.258, 7.527, 7.232], [6.823, 10.102, 5.203], [1.076, 5.128, 8.588], [3.133, 10.155, 8.676], [3.352, 5.183, 5.545], [8.758, 1.939, 10.519], [1.205, 3.105, 6.543], [7.294, 10.761, 2.25], [9.941, 9.954, 5.765], [9.922, 9.325, 2.81], [7.794, 6.546, 9.227], [1.449, 9.192, 1.97], [6.516, 7.202, 11.182], [11.144, 9.842, 8.58], [1.064, 0.859, 5.541], [6.319, 8.037, 3.125], [2.69, 0.221, 3.333], [6.739, 4.105, 0.002], [5.638, 3.226, 5.609]], "Sr": [[2.416, 7.632, 10.463], [10.157, 1.389, 3.031], [10.874, 6.379, 0.557], [3.811, 9.07, 5.116], [1.976, 3.428, 2.817], [5.705, 8.605, 8.225], [4.924, 4.583, 8.316], [7.92, 5.673, 5.901], [5.56, 1.101, 10.768], [0.606, 6.812, 4.351], [8.352, 1.378, 7.375], [1.038, 0.679, 0.184], [8.815, 10.074, 10.662], [4.537, 9.495, 1.079], [4.245, 5.82, 2.093]]}}, "run_times": ["melt and quench on the learned potential PET-MAD-S 1.6 (with VASP's single points, to correct its pressure), 6 runs (97 to 104 atoms): 3,644 to 7,431 s each on 4 vCPUs (AMD EPYC, Intel Xeon).", "r²SCAN+rVV10 relaxation in VASP, 6 runs (97 to 104 atoms): 260 to 1,908 s each on 16 vCPUs (AMD EPYC, Intel Xeon).", "r²SCAN response to a field in VASP, 4 runs (97 to 104 atoms): 1,197 to 3,197 s each on 16 vCPUs (AMD EPYC, Intel Xeon).", "r²SCAN+rVV10 force constants in VASP, 4 runs (97 to 104 atoms): 532 to 775 s each on 16 vCPUs (AMD EPYC, Intel Xeon).", "r²SCAN+rVV10 elastic constants in VASP, 6 runs (97 to 104 atoms): 666 to 1,323 s each on 16 vCPUs (AMD EPYC, Intel Xeon).", "HSE06 levels in VASP, 4 runs (97 to 104 atoms): 185 to 257 s each on 16 vCPUs (AMD EPYC, Intel Xeon).", "r²SCAN optical spectrum in VASP, 4 runs (97 to 104 atoms): 630 to 2,192 s each on 16 vCPUs (AMD EPYC, Intel Xeon)."]}